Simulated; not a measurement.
{"formula": "Sr2NiAuN", "space_group": "P4/mmm", "property": "band gap", "method": {"name": "HSE06, without phonons or spin–orbit coupling, but for the values that name the coupling", "program": "dft", "known_error": "In our tests HSE06 closed several narrow gaps, of up to 0.3 eV, and an optical one of 0.75 eV. A zero can also be false where the real crystal has a lower symmetry."}, "notes": ["The calculation keeps the crystal's symmetry, so it could miss a gap that needs orbitals or charges to order, or atoms to pair."], "caution": "The crystal's structure or ground state is in some doubt; see the notes after the results.", "values": {"band_gap_eV": 0.0, "band_gap_with_spin_orbit_eV": 0.0}, "structure": {"cell": {"a": 5.386, "c": 3.577}, "sites": [["Sr", "2e", 0, 0.5, 0.5], ["Ni", "1a", 0, 0, 0], ["Au", "1c", 0.5, 0.5, 0], ["N", "1b", 0, 0, 0.5]], "relaxed_in": "r²SCAN", "starting_structure": "a calculated one from the Alexandria database"}, "ground_state": {"method": "r²SCAN", "program": "dft", "energy_above_hull_meV_per_atom": 35, "band_gap_eV": 0.0, "band_gap_with_spin_orbit_eV": 0.0, "magnetic_order": "none", "kind_of_order_is_decided_in_this_method": false}, "notes_on_the_results": {"notes": ["When HSE06 is made self-consistent with spin–orbit coupling, there is still no gap.", "The remaining notes are on the crystal's structure and ground state.", "The magnetic order is undecided, since the lowest states are too close to rank with confidence."]}, "run_times": {"this_property": ["HSE06 single point with band energies (5 atoms, 200 k-points, bands at 8 k-points): 20 s on 16 vCPUs (AMD EPYC).", "HSE06 single point (5 atoms, 200 k-points): 14 s on 16 vCPUs (AMD EPYC).", "r²SCAN+SOC single point with band energies (5 atoms, 250 k-points, with a search for the band edges over many further k-points): 12 s on 16 vCPUs (AMD EPYC).", "HSE06+SOC single point with band energies (5 atoms, 200 k-points, bands at 3 k-points): 3.0 min on 16 vCPUs (AMD EPYC).", "Together these used 60 vCPU-minutes."]}}